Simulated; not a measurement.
{"formula": "MgF2", "space_group": "P4_2/mnm", "property": "an insulator's gap by self-consistent GW, the same whatever the starting functional", "method": {"name": "QSGW, starting from the crystal as relaxed in r²SCAN", "program": "VASP 6.6.1; our DFT code", "as_run": ["QSGW, by VASP on top of our DFT code's G₀W₀, on the structure that r²SCAN relaxed in our DFT code, without spin–orbit coupling or phonons. Starting from HSE06, the levels and orbitals are iterated in both G and the screening."], "by_quantity": ["band gap, least direct gap: QSGW"], "in_general": "Quasiparticle self-consistent GW iterates the levels and orbitals until they reproduce themselves, so it doesn't depend on the starting functional. Its screening lacks the attraction between electrons and holes and is too weak, so its gaps were 0.55 eV wider than measured ones on average over 154 crystals (Großmann and colleagues, 2025). Spin–orbit coupling and phonons, which both narrow gaps, are left out. Our DFT code calculates the first step and VASP the further cycles. Our own scripts extrapolate the first step in plane waves and k-points, add the cycles' change, corrected for their coarse mesh, and interpolate onto denser bands."}, "notes": ["QSGW, by VASP on top of our DFT code's G₀W₀, on the structure that r²SCAN relaxed in our DFT code, without spin–orbit coupling or phonons. Starting from HSE06, the levels and orbitals are iterated in both G and the screening."], "structure": {"cell": {"a": 4.622, "c": 3.047}, "sites": [["Mg", "2a", 0, 0, 0], ["F", "4f", 0.3029, 0.3029, 0]], "relaxed_in": "r²SCAN", "starting_structure": "a measured one from the Crystallography Open Database"}, "values": {"band_gap_by_QSGW_in_eV": 14.87, "least_direct_gap_by_QSGW_in_eV": 14.87}, "notes_on_the_results": {"notes": ["Band gap by QSGW: 14.87 eV, direct, at Γ.", "Between the two edge states HSE06 gives a gap of 9.47 eV, one step of GW from it gives 13.10 and QSGW gives 14.87."], "on_the_method": {"caveats": ["The numerical error is about ±0.18 eV, its largest part from the first step's extrapolations."], "uncertainty_of_the_calculation": {"band gap": "0.18 eV"}}}, "run_times": {"this_calculation": ["Our DFT code, G₀W₀@HSE06 quasiparticle energies with their ground state, 2 runs (6 atoms, 172 bands, 100 eV screening cutoff): 93 s (64 k-points) and 3.4 min (128 k-points) on 4 vCPUs (Intel Xeon).", "Our DFT code, G₀W₀@r²SCAN quasiparticle energies with their ground state, 4 runs (6 atoms, 12 k-points): from 5 s (172 bands, 100 eV screening cutoff) to 7.4 min (1,206 bands, 400 eV screening cutoff) on 4 vCPUs (Intel Xeon), summing to 9.6 min.", "Our DFT code, r²SCAN single point with band energies, 2 runs (6 atoms, 128 k-points): 2 s (bands at 24 k-points) and 2 s (bands at 2 k-points) on 4 vCPUs (Intel Xeon)."]}}